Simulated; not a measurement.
{"material": "amorphous Ge₄₆Te₅₄", "family": "selector and phase-change alloys", "design": {"base": "Te", "second": "Ge", "second_percent": 46, "third": null, "third_percent": 0, "fourth": null, "fourth_percent": 0}, "nominal_atomic_percent": {"Ge": 46.0, "Te": 54.0}, "method": "One cell of this glass, which learned potentials quenched from the melt and DFT then relaxed. One cell's values scatter about the glass's. The melts were cooled under a load, which was chosen to bring six trial glasses near their measured densities. So fast a quench leaves more disorder than a real glass has, and the composition may really crystallise or unmix. VASP then calculated the cells in r²SCAN+rVV10 at one k-point, without spin. A cell counts as relaxed if no force is over 0.15 eV/Å. A learned potential proposes how the ions follow a strain or a field, and directions in which it slides are pinned. That can leave one cell's modulus a fifth too high. The moduli are Voigt's averages, an upper bound. Neighbours are counted within 0.4 Å of the sum of their covalent radii but not across four-membered rings, and their means are over the atoms. The mean bond length averages each kind of bond's median. The formation energy is from the elements' crystals and molecules, whose runs had their own cutoff and k-meshes, with no correction. The electrons' responses are plain r²SCAN's. The spectrum is of independent electrons on a finer mesh, with the empty bands raised by HSE06's shift. Tauc's line is fitted where α is 100,000 to 400,000 per cm. The index is at 1550 nm, from that spectrum alone. The index leaves out the defects' absorption, below the Tauc gap or under 0.25 eV in r²SCAN. A nearly gapless cell's index can be a fifth from the others'.", "check_against_measurements": {"summary": "Against measurements on chalcogenide films and glasses, this method's mean error, and its root-mean-square error in a change, were: density 3% low and 4% (32 cases, and 1 with no value); Young's modulus 14% low and 20% (32 cases); index 7% high and 11% (18 cases); dielectric constant κ 4% high and 24% (8 cases, and 2 with no value); Tauc gap 22% low and 29% (27 cases). Over amorphous materials of all sorts, they were 1% high and 2% for 50 bond lengths, and 1% high and 13% for 53 coordination numbers. Between like materials the Tauc gap did no better than predicting no change. There were too few cases to judge dielectric constant κ. No formation energy or thermal conductivity was compared.", "properties": {"density": {"bar": "met", "least_change_taken_as_resolved": "10%"}, "Young's modulus": {"bar": "missed, with an error in a change of 20%, against a bar of 13% and 44% for predicting no change", "least_change_taken_as_resolved": "22%"}, "refractive index": {"bar": "missed, with an error in a change of 11%, against a bar of 3.5% and 22% for predicting no change", "least_change_taken_as_resolved": "13%"}, "mean bond length": {"bar": "missed, with an error in a change of 2.7% among films, against a bar of 2% and 22% for predicting no change", "least_change_taken_as_resolved": "4%"}, "mean coordination number": {"bar": "missed, with an error in a change of 13% (15% among films), against a bar of 10% and 69% for predicting no change", "least_change_taken_as_resolved": "17%"}}, "failed": {"Tauc gap, between like materials": "an error in a change of 29%, against a bar of 9% and 24% for predicting no change"}}, "atoms_in_the_cell": {"Ge": 46, "Te": 54}, "density_g_per_cm3": 5.596, "youngs_modulus_gpa": 29.414, "mean_coordination": 2.94, "mean_bond_length_angstrom": 2.749, "formation_energy_ev_per_atom": 0.047, "refractive_index": 4.475, "bulk_modulus_gpa": 23.058, "shear_modulus_gpa": 11.424, "hse06_gap_between_levels_at_gamma_ev": 0.358, "failures": ["It gave no response to a field. Its gap in r²SCAN is under 0.25 eV, which is too narrow for a finite field."], "structure_from_the_learned_potential": {"cubic_cell_side_angstrom": 14.381, "positions_angstrom": {"Ge": [[5.341, 1.036, 4.717], [2.608, 4.699, 4.216], [5.861, 6.708, 3.499], [1.918, 13.518, 5.96], [2.862, 10.108, 6.629], [8.173, 1.344, 6.821], [9.939, 6.723, 1.631], [14.007, 9.513, 5.18], [11.13, 12.887, 12.452], [1.091, 1.633, 5.487], [1.812, 2.958, 12.037], [6.065, 11.543, 3.56], [0.366, 5.849, 0.328], [5.749, 8.374, 11.354], [2.19, 10.413, 2.46], [12.489, 2.586, 14.02], [7.375, 10.761, 12.23], [12.898, 13.494, 4.996], [9.743, 9.196, 7.07], [13.677, 6.128, 11.124], [10.184, 5.523, 7.308], [8.649, 12.742, 9.235], [10.627, 2.015, 7.635], [4.333, 1.663, 7.203], [8.369, 8.554, 9.07], [3.654, 12.27, 13.046], [8.44, 9.02, 4.931], [6.147, 8.13, 1.387], [0.685, 0.764, 9.205], [11.23, 8.445, 12.116], [9.401, 12.551, 5.195], [0.147, 14.245, 12.943], [9.831, 4.146, 1.386], [7.407, 2.007, 13.79], [1.901, 12.795, 9.883], [13.252, 9.281, 1.392], [13.394, 4.46, 9.226], [4.758, 7.549, 7.801], [2.184, 0.006, 1.819], [8.113, 2.317, 2.094], [7.843, 0.018, 12.394], [3.908, 3.384, 0.85], [7.171, 4.814, 9.827], [1.74, 5.195, 7.524], [0.219, 10.332, 12.32], [6.932, 5.418, 13.503]], "Te": [[6.382, 4.337, 1.715], [5.02, 10.49, 1.258], [12.209, 3.52, 2.138], [0.517, 11.448, 6.992], [3.066, 5.945, 2.007], [4.836, 0.415, 0.339], [2.451, 2.785, 8.791], [4.205, 5.064, 6.216], [9.084, 10.877, 3.188], [8.218, 6.997, 11.378], [1.0, 2.354, 0.193], [6.3, 12.899, 10.852], [4.794, 7.09, 13.772], [3.327, 2.292, 3.348], [9.655, 3.458, 13.214], [1.306, 12.335, 0.113], [2.857, 10.348, 11.221], [10.806, 3.732, 5.586], [5.838, 9.124, 5.099], [7.665, 6.191, 7.374], [10.947, 11.536, 7.066], [10.56, 0.228, 4.212], [14.202, 0.773, 3.302], [6.48, 1.942, 8.78], [8.567, 12.492, 14.023], [1.661, 5.789, 12.232], [9.612, 10.588, 10.674], [5.704, 3.385, 12.288], [13.76, 11.228, 3.106], [2.121, 8.528, 4.486], [2.983, 0.19, 11.624], [8.666, 6.58, 3.974], [11.736, 7.555, 6.887], [13.69, 2.341, 10.956], [9.916, 0.366, 10.737], [8.585, 8.683, 0.48], [13.339, 1.037, 7.143], [12.223, 7.41, 2.827], [6.13, 9.873, 8.835], [3.844, 13.401, 7.774], [6.519, 14.245, 2.442], [13.41, 8.672, 10.402], [3.291, 12.578, 3.861], [7.115, 13.255, 6.242], [13.499, 12.557, 10.828], [1.062, 8.526, 0.222], [2.183, 8.167, 8.349], [11.79, 10.369, 13.96], [12.218, 6.088, 13.299], [10.676, 4.237, 9.545], [7.285, 2.908, 4.837], [0.257, 4.588, 5.26], [4.711, 5.979, 10.013], [12.157, 14.31, 0.155]]}}, "structure_relaxed_by_dft": {"cubic_cell_side_angstrom": 14.48, "positions_angstrom": {"Ge": [[5.439, 0.834, 4.693], [2.68, 4.801, 4.418], [5.79, 6.653, 3.546], [1.895, 13.646, 6.129], [2.695, 10.18, 6.446], [8.491, 1.215, 6.733], [9.951, 6.643, 1.729], [13.646, 9.9, 5.373], [11.192, 12.977, 12.479], [1.065, 1.769, 5.542], [1.863, 2.99, 12.013], [6.05, 11.509, 3.543], [0.186, 5.996, 0.311], [5.668, 8.294, 11.401], [1.874, 10.46, 2.584], [12.637, 2.605, 14.043], [7.565, 10.832, 12.439], [12.923, 13.631, 4.976], [9.797, 9.3, 7.114], [13.937, 6.229, 11.155], [10.297, 5.653, 7.373], [8.683, 12.856, 9.24], [10.825, 2.223, 7.882], [4.508, 1.54, 7.269], [8.507, 8.752, 9.217], [3.734, 12.44, 13.327], [8.295, 8.951, 5.056], [6.179, 8.102, 1.405], [0.771, 0.762, 9.191], [11.366, 8.479, 11.974], [9.431, 12.587, 5.056], [0.224, 14.297, 13.123], [9.865, 4.07, 1.421], [7.333, 1.982, 13.811], [1.948, 12.757, 9.952], [13.261, 9.308, 1.303], [13.614, 4.649, 9.199], [5.024, 7.689, 7.878], [2.273, 14.417, 2.011], [8.099, 2.319, 2.148], [7.932, 0.008, 12.428], [3.866, 3.667, 0.99], [7.3, 4.799, 9.915], [1.909, 5.265, 7.809], [0.244, 10.486, 12.411], [6.983, 5.336, 13.517]], "Te": [[6.43, 4.393, 1.703], [5.042, 10.463, 1.246], [12.244, 3.353, 2.138], [0.433, 11.6, 7.201], [3.062, 6.174, 2.256], [4.931, 0.695, 0.362], [2.655, 2.752, 8.873], [4.339, 5.108, 6.373], [9.021, 10.732, 3.21], [8.223, 7.071, 11.492], [0.9, 2.277, 0.016], [6.365, 12.885, 10.983], [4.837, 7.04, 13.856], [3.366, 2.411, 3.425], [9.564, 3.62, 13.326], [1.32, 12.408, 0.239], [2.923, 10.53, 11.503], [10.895, 3.77, 5.709], [5.64, 9.12, 5.09], [7.76, 6.262, 7.486], [10.955, 11.683, 7.05], [10.637, 0.114, 3.935], [14.372, 0.76, 3.3], [6.765, 1.914, 8.696], [8.725, 12.673, 14.151], [1.739, 5.802, 12.363], [9.779, 10.748, 10.729], [5.671, 3.378, 12.23], [13.639, 11.331, 3.023], [1.426, 8.559, 4.597], [2.927, 0.108, 11.732], [8.702, 6.517, 4.072], [11.812, 7.689, 6.691], [13.843, 2.46, 10.837], [9.994, 0.37, 10.774], [8.634, 8.596, 0.505], [13.331, 1.018, 7.184], [12.463, 7.162, 2.544], [6.272, 10.052, 8.901], [3.911, 13.384, 7.887], [6.545, 14.178, 2.385], [13.648, 8.802, 10.408], [3.193, 12.541, 3.985], [7.187, 13.338, 6.193], [13.575, 12.656, 10.931], [1.064, 8.612, 0.192], [2.526, 8.424, 8.46], [11.833, 10.366, 13.906], [12.333, 6.143, 13.27], [10.94, 4.643, 9.726], [7.346, 2.791, 4.831], [0.345, 4.682, 5.562], [4.792, 5.942, 10.021], [12.255, 14.42, 0.05]]}}, "run_times": ["melt and quench on a learned NEP in LAMMPS, and an anneal on PET-MAD-S 1.6, 6 runs (100 atoms): 828 to 1,325 s each on 4 vCPUs (AMD EPYC).", "r²SCAN+rVV10 relaxation in VASP, 5 runs (100 atoms): 402 to 1,744 s each on 16 vCPUs (AMD EPYC).", "r²SCAN response to a field in VASP, with no result, 3 runs: 68 to 81 s each on 16 vCPUs (AMD EPYC).", "r²SCAN+rVV10 elastic constants in VASP, 4 runs (100 atoms): 720 to 1,239 s each on 16 vCPUs (AMD EPYC).", "HSE06 levels in VASP, 4 runs (100 atoms): 169 to 443 s each on 16 vCPUs (AMD EPYC, Intel Xeon).", "r²SCAN optical spectrum in VASP, 4 runs (100 atoms): 321 to 734 s each on 16 vCPUs (AMD EPYC, Intel Xeon).", "r²SCAN response to a field in VASP (100 atoms): 4,900 s on 16 vCPUs (AMD EPYC).", "r²SCAN+rVV10 force constants in VASP (100 atoms): 668 s on 16 vCPUs (AMD EPYC).", "r²SCAN+rVV10 elastic constants in VASP, with no result: 388 s on 16 vCPUs (AMD EPYC)."]}